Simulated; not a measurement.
{"material": "amorphous SiO₂/largely crystalline HfO₂ with an oxide layer of 50% Ca and 50% U", "family": "dipole layers between amorphous silica and largely crystalline hafnia", "design": {"dopant": "U", "codopant": "Ca", "share": 50}, "added_cations_1e14_per_cm2": {"Ca": 3.63, "U": 3.63}, "method": "Learned potentials made this structure. NEP89 quenched the two films, and PET-MAD relaxed them, and then, with every mass set to 25 u, melted the middle of the stack at 5000 K, held it at 3200 K for 4.5 ps, cooled it to 1400 K in 9 ps and then to 100 K, and relaxed it. r²SCAN at 500 eV (PAW, Γ point, dipole correction) then relaxed it for up to 12 steps, towards 0.12 eV/Å. Atoms tagged 0 stayed where the potentials put them, and those tagged 2 moved as one body. The undoped stacks' and crystalline oxides' values were calculated beforehand in the DFT code, with the same PAW files. A threshold shift is the vacuum step of a blank, which is the same stack with a layer of HfO₂, less this stack's.", "check_against_measurements": "This method missed its check: for six elements, differences between mean shifts were 0.32 V off, where 0.25 was allowed and predicting no change gives 0.44. That supports a large change's direction, and not its size. The other quantities are unchecked. No measured shift was compared for Ca. No measured shift was compared for U.", "limits": "There is no silicon channel, gate metal or fixed charge, and the layer was put at the interface by hand. The potentials have no explicit long-range electrostatics. PET-MAD's energies favour large dipoles more than r²SCAN's do, so it probably exaggerates differences between layers. The slab's free faces can set its gap. The melt's height is fixed by an assumed volume for each oxide, which the added thickness mostly repeats.", "note": "This is one small glass. Its step scatters from glass to glass by 0.6 to 1.2 V, depending on the layer, so only the mean of many is a prediction. A state's shares are as the DFT code divides it among the atoms, and another division would give other shares.", "zero_of_the_shifts": "The blank only adds HfO₂ to HfO₂, which should shift nothing, yet its vacuum step lies 0.26 ± 0.05 V from that of the stack with no layer, for an unknown cause. So the zero of these shifts is unsure by about that much, and those from the blank were mostly more negative than the measured ones.", "threshold_shift_of_all_cells_V": {"mean": -0.321, "standard_error": 0.074, "cells": 124, "mean_from_the_stack_with_no_layer": -0.041}, "r2SCAN": {"vacuum_step_hafnia_less_silica_eV": -1.349, "slab_gap_eV": 1.376, "highest_filled_state_shares": {"O": 0.94, "Si": 0.04, "Hf": 0.0, "U": 0.0, "Ca": 0.01}, "lowest_empty_state_shares": {"O": 0.09, "Si": 0.0, "Hf": 0.0, "U": 0.91, "Ca": 0.0}, "threshold_shift_V": -0.24, "largest_force_left_eV_per_angstrom": 0.071, "dopants": {"Ca": {"effective_coordination_number": 5.36, "oxygen_bond_angstrom": 2.384, "share_of_its_oxygens_on_Si": 0.25, "share_of_its_oxygens_on_Hf": 0.6}, "U": {"effective_coordination_number": 4.57, "oxygen_bond_angstrom": 2.019, "share_of_its_oxygens_on_Si": 0.05, "share_of_its_oxygens_on_Hf": 0.7}}, "Si_O_Si_bridges": 46, "oxygens_on_one_Si": 5, "O_O_bonds": 0}, "structure_from_the_learned_potentials": {"cell_angstrom": [10.5, 10.5, 30.0], "elements": "O Si O O Si O O O O O O O Si Si O O Si Si O O Si O O O O O O Si Si O Si Si O Si Si Si O Si O O O Si Si O O O O O Si Si O O Si Si O O O O O O Si O O O O Si O O O O Si O O O O Hf O O Hf O O O O O O O Hf O O O O O O Hf O O O O Hf O O O Hf Hf O O Hf Hf O O O O O O O O Hf O Hf O Hf Hf O Hf O Hf O Hf O Hf Hf O Hf O O Hf O Hf Hf O O Hf O Hf O U O Ca O Ca O O O O Ca O O O U Ca U O O O O O U O", "tags": "111010100010011100000100100111111011000101011111000100100001010010110010122222112211112221212122112212111122211111121222122221212111212122211211111111111111111111111111", "positions_angstrom": [[2.03, 5.465, 10.162], [1.653, 9.534, 13.39], [10.231, 1.596, 11.088], [10.174, 3.996, 5.463], [6.163, 1.633, 11.99], [6.128, 1.006, 5.94], [5.715, 1.637, 10.427], [4.032, 7.667, 8.564], [0.287, 7.834, 7.778], [8.171, 8.088, 8.128], [5.399, 0.32, 12.616], [9.475, 1.37, 5.854], [5.433, 10.312, 6.835], [2.988, 4.231, 9.755], [9.795, 8.892, 10.077], [6.982, 5.601, 20.131], [9.619, 8.668, 8.528], [2.504, 10.096, 7.096], [2.319, 4.42, 5.841], [2.261, 8.677, 6.294], [0.765, 8.012, 6.234], [6.866, 7.072, 10.177], [1.303, 0.606, 6.723], [10.314, 9.224, 5.623], [8.264, 7.537, 12.326], [5.412, 8.695, 6.517], [7.575, 3.194, 5.764], [1.45, 6.582, 11.2], [4.629, 9.449, 12.14], [6.101, 5.66, 12.224], [6.756, 7.078, 11.782], [8.813, 0.784, 11.155], [10.141, 4.007, 10.04], [4.936, 7.294, 7.26], [5.008, 4.426, 12.198], [0.586, 3.007, 10.906], [6.409, 2.52, 8.067], [6.594, 1.3, 9.128], [6.242, 6.45, 7.707], [2.037, 2.918, 10.111], [8.523, 5.543, 8.686], [9.691, 8.324, 11.612], [10.264, 0.127, 6.508], [8.065, 0.908, 9.713], [0.801, 3.509, 12.43], [1.368, 2.914, 15.062], [1.721, 6.153, 12.747], [5.787, 8.271, 12.451], [9.132, 2.937, 6.171], [0.816, 5.0, 6.095], [6.099, 10.469, 8.318], [2.242, 7.911, 10.596], [6.217, 2.586, 6.442], [9.75, 4.507, 8.56], [10.349, 6.81, 11.115], [9.269, 3.171, 7.775], [0.504, 5.069, 7.693], [4.152, 6.164, 6.383], [0.719, 6.55, 5.53], [4.36, 9.394, 10.55], [3.755, 4.588, 6.614], [0.446, 8.59, 12.705], [2.544, 9.824, 8.688], [3.454, 4.271, 8.178], [8.917, 9.887, 11.995], [7.463, 6.754, 8.7], [5.767, 3.052, 12.588], [7.792, 1.606, 12.162], [3.888, 0.28, 6.694], [4.923, 3.544, 6.115], [3.254, 8.666, 9.596], [9.679, 10.195, 7.97], [3.775, 0.834, 20.945], [2.787, 2.598, 22.517], [0.061, 2.59, 22.712], [4.191, 7.84, 23.008], [2.819, 0.841, 24.468], [8.071, 0.842, 24.469], [10.411, 2.796, 19.7], [9.118, 9.051, 18.644], [0.055, 6.086, 22.716], [8.065, 4.341, 24.483], [4.882, 5.402, 17.997], [4.235, 4.528, 20.889], [1.551, 9.749, 19.104], [1.633, 8.825, 14.874], [9.438, 4.337, 23.008], [2.815, 4.338, 24.478], [0.38, 0.835, 24.527], [8.377, 6.044, 17.511], [2.778, 6.084, 22.52], [9.277, 8.727, 15.479], [8.028, 6.084, 22.522], [8.287, 7.011, 19.303], [8.038, 2.6, 22.522], [0.062, 9.585, 22.709], [4.632, 6.538, 15.753], [4.245, 7.795, 20.851], [1.529, 2.589, 24.1], [8.068, 7.838, 24.473], [0.996, 7.479, 17.074], [5.626, 7.844, 24.537], [4.762, 10.018, 17.102], [1.788, 2.252, 16.879], [1.939, 2.026, 19.064], [0.322, 0.565, 16.864], [4.191, 4.341, 23.007], [6.78, 2.592, 24.104], [5.307, 9.589, 22.716], [9.589, 4.956, 15.235], [6.705, 4.326, 16.476], [9.45, 4.051, 20.872], [1.552, 4.034, 20.475], [4.599, 9.846, 18.98], [8.509, 2.857, 18.568], [0.376, 7.838, 24.532], [2.045, 4.451, 13.856], [5.631, 0.841, 24.53], [9.443, 7.836, 23.005], [5.624, 4.341, 24.536], [5.305, 3.127, 17.356], [4.197, 0.843, 23.004], [2.816, 7.838, 24.475], [6.775, 6.09, 24.108], [5.312, 2.593, 22.715], [3.086, 6.351, 16.927], [5.304, 6.092, 22.721], [3.212, 9.474, 20.32], [2.785, 9.588, 22.519], [5.084, 6.164, 19.87], [10.27, 9.468, 20.163], [3.455, 3.349, 16.849], [1.528, 9.585, 24.1], [9.25, 7.879, 20.927], [8.037, 9.588, 22.52], [3.34, 2.699, 20.303], [0.374, 4.336, 24.534], [9.448, 0.837, 23.002], [6.778, 9.59, 24.102], [8.923, 2.327, 15.856], [6.252, 8.871, 16.286], [1.524, 6.085, 24.104], [2.932, 0.446, 16.665], [6.307, 6.469, 16.745], [3.909, 4.496, 13.357], [7.552, 8.804, 14.523], [7.311, 6.942, 14.85], [0.204, 6.984, 14.744], [7.669, 0.134, 14.659], [10.19, 1.932, 13.853], [1.947, 5.621, 15.47], [5.124, 2.749, 19.277], [5.868, 1.231, 16.949], [6.378, 7.453, 18.59], [8.339, 0.438, 17.024], [4.315, 4.313, 10.714], [10.32, 6.152, 19.305], [0.358, 3.496, 17.758], [8.923, 4.055, 16.784], [7.201, 3.398, 20.499], [1.335, 6.067, 20.527], [1.264, 0.54, 13.412], [3.338, 8.395, 17.085], [9.912, 0.926, 20.581], [1.405, 8.056, 20.815], [2.776, 6.26, 19.056], [1.396, 9.355, 16.904], [3.229, 9.256, 12.914]]}, "structure_after_r2SCAN": {"cell_angstrom": [10.5, 10.5, 30.0], "elements": "O Si O O Si O O O O O O O Si Si O O Si Si O O Si O O O O O O Si Si O Si Si O Si Si Si O Si O O O Si Si O O O O O Si Si O O Si Si O O O O O O Si O O O O Si O O O O Si O O O O Hf O O Hf O O O O O O O Hf O O O O O O Hf O O O O Hf O O O Hf Hf O O Hf Hf O O O O O O O O Hf O Hf O Hf Hf O Hf O Hf O Hf O Hf Hf O Hf O O Hf O Hf Hf O O Hf O Hf O U O Ca O Ca O O O O Ca O O O U Ca U O O O O O U O", "tags": "111010100010011100000100100111111011000101011111000100100001010010110010122222112211112221212122112212111122211111121222122221212111212122211211111111111111111111111111", "positions_angstrom": [[2.094, 5.513, 10.173], [1.721, 9.677, 13.245], [10.243, 1.686, 11.103], [10.174, 3.996, 5.463], [6.17, 1.683, 11.97], [6.128, 1.006, 5.94], [5.702, 1.654, 10.419], [4.032, 7.667, 8.564], [0.287, 7.834, 7.778], [8.171, 8.088, 8.128], [5.514, 0.31, 12.609], [9.475, 1.37, 5.854], [5.433, 10.312, 6.835], [3.03, 4.262, 9.755], [9.786, 8.984, 10.07], [7.32, 6.039, 19.957], [9.619, 8.668, 8.528], [2.504, 10.096, 7.096], [2.319, 4.42, 5.841], [2.261, 8.677, 6.294], [0.765, 8.012, 6.234], [6.852, 7.082, 10.161], [1.303, 0.606, 6.723], [10.314, 9.224, 5.623], [8.32, 7.601, 12.235], [5.412, 8.695, 6.517], [7.575, 3.194, 5.764], [1.492, 6.66, 11.149], [4.706, 9.465, 12.084], [6.207, 5.66, 12.22], [6.81, 7.1, 11.764], [8.828, 0.875, 11.149], [10.169, 4.055, 10.042], [4.936, 7.294, 7.26], [5.053, 4.484, 12.168], [0.63, 3.08, 10.915], [6.409, 2.52, 8.067], [6.594, 1.3, 9.128], [6.242, 6.45, 7.707], [2.077, 2.962, 10.127], [8.523, 5.543, 8.686], [9.731, 8.367, 11.571], [10.264, 0.127, 6.508], [8.072, 0.927, 9.709], [0.868, 3.644, 12.413], [1.548, 3.109, 15.0], [1.73, 6.333, 12.719], [5.835, 8.283, 12.415], [9.132, 2.937, 6.171], [0.816, 5.0, 6.095], [6.099, 10.469, 8.318], [2.286, 7.983, 10.59], [6.217, 2.586, 6.442], [9.75, 4.507, 8.56], [10.399, 6.89, 11.034], [9.269, 3.171, 7.775], [0.504, 5.069, 7.693], [4.152, 6.164, 6.383], [0.719, 6.55, 5.53], [4.444, 9.425, 10.497], [3.755, 4.588, 6.614], [0.461, 8.701, 12.678], [2.544, 9.824, 8.688], [3.454, 4.271, 8.178], [8.912, 9.974, 12.019], [7.463, 6.754, 8.7], [5.695, 3.06, 12.615], [7.793, 1.733, 12.101], [3.888, 0.28, 6.694], [4.923, 3.544, 6.115], [3.305, 8.702, 9.579], [9.679, 10.195, 7.97], [4.174, 1.319, 20.753], [3.16, 3.103, 22.332], [0.435, 3.095, 22.526], [4.565, 8.344, 22.822], [3.193, 1.346, 24.283], [8.444, 1.346, 24.283], [10.744, 3.273, 19.595], [9.558, 9.533, 18.44], [0.428, 6.591, 22.531], [8.438, 4.845, 24.297], [5.209, 5.826, 17.827], [4.607, 5.015, 20.702], [1.893, 10.19, 18.976], [1.73, 9.108, 14.785], [9.811, 4.842, 22.822], [3.188, 4.843, 24.292], [0.754, 1.34, 24.341], [8.748, 6.406, 17.351], [3.152, 6.589, 22.334], [9.479, 9.254, 15.421], [8.402, 6.589, 22.336], [8.645, 7.374, 19.154], [8.411, 3.105, 22.336], [0.435, 10.089, 22.523], [4.96, 6.905, 15.568], [4.609, 8.286, 20.668], [1.902, 3.094, 23.914], [8.441, 8.342, 24.287], [1.235, 7.865, 17.0], [6.0, 8.349, 24.352], [5.008, 10.418, 16.883], [2.09, 2.611, 16.808], [2.249, 2.449, 18.986], [0.601, 0.952, 16.747], [4.564, 4.846, 22.821], [7.153, 3.097, 23.919], [5.681, 10.094, 22.53], [9.937, 5.151, 15.076], [7.024, 4.728, 16.32], [9.82, 4.607, 20.699], [1.921, 4.541, 20.287], [4.937, 10.262, 18.764], [8.819, 3.31, 18.495], [0.75, 8.343, 24.346], [2.09, 4.692, 13.831], [6.004, 1.346, 24.344], [9.816, 8.34, 22.819], [5.997, 4.845, 24.35], [5.597, 3.533, 17.169], [4.57, 1.347, 22.818], [3.189, 8.342, 24.289], [7.148, 6.594, 23.922], [5.686, 3.098, 22.529], [3.42, 6.722, 16.749], [5.678, 6.597, 22.535], [3.584, 9.966, 20.146], [3.159, 10.093, 22.333], [5.413, 6.644, 19.676], [10.611, 9.949, 20.017], [3.724, 3.757, 16.735], [1.901, 10.09, 23.914], [9.594, 8.344, 20.73], [8.411, 10.093, 22.334], [3.701, 3.178, 20.134], [0.747, 4.841, 24.348], [9.821, 1.342, 22.816], [7.151, 10.094, 23.916], [9.118, 2.636, 15.796], [6.492, 9.253, 16.054], [1.897, 6.589, 23.918], [3.159, 0.803, 16.505], [6.644, 6.865, 16.562], [3.937, 4.68, 13.294], [7.805, 9.216, 14.32], [7.736, 7.345, 14.768], [0.315, 7.267, 14.793], [7.86, 0.538, 14.504], [10.364, 2.078, 13.835], [2.182, 5.934, 15.418], [5.468, 3.2, 19.092], [6.064, 1.637, 16.736], [6.768, 7.882, 18.393], [8.662, 0.655, 16.865], [4.383, 4.361, 10.68], [10.719, 6.62, 19.139], [0.651, 3.891, 17.645], [9.212, 4.375, 16.677], [7.491, 3.841, 20.356], [1.7, 6.546, 20.389], [1.374, 0.69, 13.158], [3.599, 8.784, 16.877], [10.243, 1.406, 20.454], [1.754, 8.497, 20.686], [3.145, 6.756, 18.898], [1.613, 9.717, 16.794], [3.29, 9.315, 12.826]]}, "run_times": ["melt and quench of 2 cells with the learned potential PET-MAD, 64 runs (168 atoms): 3,967 to 7,503 s each on 4 vCPUs (AMD EPYC).", "r²SCAN relaxation, 128 runs (168 atoms): 435 to 2,648 s each on 16 vCPUs (AMD EPYC, Intel Xeon).", "HSE06 single point, 4 runs (168 atoms): 721 to 2,052 s each on 16 vCPUs (AMD EPYC, Intel Xeon)."]}